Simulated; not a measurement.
{"formula": "Ba2Zn2ClF7", "space_group": "P2_1/m", "property": "Bader charges", "method": {"name": "r²SCAN, with Bader's analysis of the density", "program": "our DFT code", "known_error": "In our tests on over 100 crystals, our DFT code's and VASP's mean charges of an element differed by 0.01 e in the median, and by about 0.3 e at most, in perchlorates, where our DFT code's match a calculation with all the electrons."}, "notes": ["A Bader charge is not an oxidation state: in a salt it's usually smaller, and in an alloy it also counts how the atoms share the space.", "Our own script averages the atoms' charges, and gives any maximum of the density on a bond between two like atoms of a non-metal or metalloid to those atoms.", "The remaining notes are on the crystal's structure and ground state.", "The gap of a halide in r²SCAN is typically 25 to 35% too narrow, by our tests."], "structure": {"cell": {"a": 7.668, "b": 5.797, "c": 8.923, "beta": 106.9}, "sites": [["Ba", "2e", 0.1662, 0.25, 0.4107], ["Ba", "2e", 0.2017, 0.25, 0.9267], ["Zn", "2e", 0.6724, 0.25, 0.2662], ["Zn", "2e", 0.6851, 0.25, 0.8281], ["Cl", "2e", 0.62, 0.25, 0.5311], ["F", "2e", 0.7544, 0.25, 0.0678], ["F", "4f", 0.1271, 0.5075, 0.1587], ["F", "4f", 0.1396, 0.5014, 0.6549], ["F", "4f", 0.493, 0.0024, 0.1702]], "relaxed_in": "r²SCAN", "starting_structure": "a measured one from the Crystallography Open Database"}, "values": {"mean_charges_e": {"Ba": 1.73, "Zn": 1.47, "Cl": -0.74, "F": -0.81}, "mean_basin_volumes_Å3": {"Ba": 23.7, "Zn": 8.7, "Cl": 27.4, "F": 13.9}}, "ground_state": {"method": "r²SCAN", "program": "our DFT code", "energy_above_hull_meV_per_atom": 0, "magnetic_order": "none"}, "run_times": {"this_property": ["Our DFT code, r²SCAN single point with Bader charges (24 atoms, 120 k-points): 15 s on 16 vCPUs (AMD EPYC)."]}}